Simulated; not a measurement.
{"formula": "CsK2Sb", "space_group": "Fm-3m", "property": "point defect", "of": {"defect": "Cs vacancy"}, "method": {"name": "HSE06 supercell at one k-point, with the atoms held where r²SCAN+rVV10 left them after a search in PBEsol, and corrected for its size", "program": "VASP 6.6.1, with our DFT code for the band gap and the permittivities, and pydefect 0.10.1 for the correction"}, "notes": ["Charges from +1 to −1 were calculated, in a supercell of 48 atoms whose images lie 12.1 Å apart. There, at one mean-value k-point, away from Γ, VASP relaxed five defect structures with PBEsol, and then, with r²SCAN+rVV10, the best at each charge that the defect held. A relaxation stops, often at its first step in the second functional, once it is predicted to gain under 4 meV more in the first or 8 meV in the second, and that gain is counted. One that runs out of steps may have up to 50 meV left. The size correction (after Kumagai and Oba) uses a static permittivity of 13.3.", "The remaining notes are on the crystal's structure and ground state.", "The gap in r²SCAN+rVV10 is typically 20 to 30% too narrow, by our tests.", "With spin–orbit coupling a gap in r²SCAN+rVV10 is usually too narrow, so it needn't be nearer the real one than the gap without."], "caution": "Some of these results are doubtful; see the notes after them.", "values": {"host_band_gap_eV": 1.77, "stable_charges": [0, -1], "further_charges_may_be_stable": true, "transition_levels": [{"charges": "0/-1", "above_valence_band_eV": null, "below_conduction_band_eV": null}]}, "structure": {"cell": {"a": 8.547}, "sites": [["Cs", "4a", 0, 0, 0], ["K", "8c", 0.25, 0.25, 0.25], ["Sb", "4b", 0.5, 0.5, 0.5]], "relaxed_in": "r²SCAN+rVV10", "starting_structure": "a calculated one from the Materials Project"}, "ground_state": {"method": "r²SCAN+rVV10", "program": "our DFT code", "energy_above_hull_meV_per_atom": 0, "magnetic_order": "none"}, "notes_on_the_results": {"notes": ["VASP then ran HSE06 on two of the defect's structures and on the perfect cell, with the atoms held. Those are the states that were stable in r²SCAN or might become so, and the hybrid hasn't tested any other charge. The valence-band top is the perfect cell's highest level, moved by r²SCAN's step from its k-point to the true top, and the gap of 1.8 eV is HSE06's by our DFT code. These values leave out spin–orbit coupling, which narrows the ground state's gap by 0.15 eV.", "As the Fermi level rises through the gap, the defect's charge goes from 0 to −1. (0/−1) isn't settled: at a charge of 0, no state was found that holds its hole, but with a calculated band mass of 2.4 free-electron masses that would be bound too tightly for a hydrogen-like model. It isn't known whether the defect can turn positive.", "Counting from the valence-band top, the study from r²SCAN+rVV10's energies, in the same gap, has (0/−1) not settled.", "At a charge of −1, its 8 nearest K (at first 3.70 Å away) move about 0.3 Å inwards, and its 6 nearest Sb (at first 4.27 Å away) move about 0.1 Å outwards.", "In HSE06 some of the charge is in a band at a charge of 0, so that state is left out.", "These further numbers aren't settled. A state at a charge of 0 isn't counted, since some of the charge is in a band. If it is counted, then by HSE06's own states, at 0 and −1, (0/−1) lies 0.14 eV above the valence-band top. The energy of so spread a hole depends on the cell. At its one k-point, the perfect crystal's highest filled level lies 0.02 eV below the valence-band top, and the hole gains up to 0.07 eV by exchange with itself."], "on_the_method": {"known_error": "This sort of defect wasn't checked systematically, but donors' levels deeper than 0.1 eV were 0.3 eV from measured ones on average, and anion vacancies' 0.5 eV."}}, "run_times": {"this_property": ["Our DFT code, r²SCAN single point, 2 runs (4 atoms): 3 s (4×4×4 k-mesh) and 3 s (6×6×6 k-mesh) on 4 vCPUs (AMD EPYC).", "Our DFT code, r²SCAN single point with band energies, 2 runs (4 atoms, 4×4×4 k-mesh): 3 s (bands at 11 k-points) and 4 s (bands at 32 k-points) on 4 vCPUs (AMD EPYC).", "Our DFT code, HSE06 single point with band energies (4 atoms, 4×4×4 k-mesh, bands at 1 k-point): 14 s on 16 vCPUs (AMD EPYC).", "Our DFT code, r²SCAN single point with band energies (4 atoms, 5×5×5 k-mesh, bands at 4 k-points): 5 s on 4 vCPUs (AMD EPYC).", "Our DFT code, r²SCAN DFPT Γ-point phonons, permittivity and Born charges with their ground state (4 atoms, 5×5×5 k-mesh, further k-points of its own for the field's response): 35 s on 4 vCPUs (AMD EPYC).", "pydefect, finite-size charge corrections, 6 runs: 2 s each on 4 vCPUs, summing to 12 s.", "Its runs, timed or not, include those on the perfect crystal, and the semilocal search for the defect's structures."]}}